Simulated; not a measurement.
{"formula": "AuNb4P2S20", "space_group": "C2/c", "property": "surface energy and work function", "of": {"face": "(1 0 0)", "termination": "3 S, with S at 1.34 Å beneath it as cut"}, "method": {"name": "r²SCAN+rVV10 on a slab", "program": "dft", "known_error": "In our r²SCAN tests on four faces of Fe and Ni, work functions were 0.25 to 1.0 eV too low, and Fe's mean surface energy matched measurement; other magnets' are untested."}, "notes": ["The slab was started in the crystal's magnetic order, and no other was tried at the face.", "The surface stress is rough: in our test on one face of a metal, it went from 0.8 to 1.9 N/m with the mesh and the thickness.", "Layers, chains or molecules can stay where the learned potential left them, with forces under the limit, so the outer atoms' moves are unsure.", "The cut breaks no bond between nearest neighbours.", "The slab is bare and stoichiometric. A learned potential (PET-OMat) chose its cut and starting positions, from which r²SCAN+rVV10 relaxed it. A reconstruction may have been missed, and no other thickness was tried.", "The values leave out spin–orbit coupling."], "caution": "The crystal's structure or ground state is in some doubt; see the notes after the results.", "values": {"surface_energy_J_per_m2": 0.15, "cleavage_energy_meV_per_A2": 19.0, "work_function_eV": 5.21, "tensile_surface_stress_averaged_over_directions_N_per_m": 0.0, "outer_atoms_move_out_from_slab_middle_A": {"S": 0.02}}, "structure": {"cell": {"a": 24.6, "b": 7.557, "c": 13.016, "beta": 93.06}, "sites": [["Au", "4a", 0, 0, 0], ["Nb", "8f", 0.1401, 0.434, 0.2212], ["Nb", "8f", 0.1409, 0.4415, 0.5055], ["P", "8f", 0.1019, 0.1022, 0.3625], ["S", "8f", 0.0457, 0.0927, 0.8591], ["S", "8f", 0.0683, 0.3553, 0.3572], ["S", "8f", 0.0684, 0.3732, 0.0763], ["S", "8f", 0.0692, 0.3748, 0.6354], ["S", "8f", 0.1456, 0.0949, 0.2347], ["S", "8f", 0.1504, 0.1062, 0.4943], ["S", "8f", 0.157, 0.3356, 0.8634], ["S", "8f", 0.211, 0.3621, 0.0989], ["S", "8f", 0.2121, 0.3798, 0.6419], ["S", "8f", 0.212, 0.4588, 0.3704]], "relaxed_in": "r²SCAN+rVV10", "starting_structure": "a calculated one from the Materials Project", "slab": {"atoms": 54, "thickness_A": 12.3, "surface_cell": {"a": 7.56, "b": 13.02, "gamma": 90.0}}}, "ground_state": {"method": "r²SCAN+rVV10", "program": "dft", "energy_above_hull_meV_per_atom": 0, "magnetic_order": "ferromagnetic", "kind_of_order_is_decided_in_this_method": false}, "notes_on_the_results": {"notes": ["The remaining notes are on the crystal's structure and ground state.", "The magnetic order is undecided, since a rougher run with opposed spins, which are slight within the atomic spheres, ended near or below parallel spins and wasn't followed up. DFT often gives a metal weak moments that the real one lacks, so this one's may not be real.", "The ground state's Fermi level lies about 0.2 eV below a gap of about 1.3 eV, with 2 holes between them for every 54 atoms."]}, "run_times": {"this_property": ["The learned potential PET-OMat, first guess at the structure, which DFT may not use (54 atoms): 13 s on 4 vCPUs (Intel Xeon).", "The learned potential PET-OMat, screening and relaxations of candidate slabs, 4 runs: from 15 s (at most 96 atoms) to 16 min (at most 188 atoms, 11 faces) on 16 vCPUs (AMD EPYC), summing to 24 min.", "r²SCAN+rVV10 relaxation in a fixed cell (54 atoms, 15 k-points, spin-polarised, cell with vacuum, 6 steps): 2.2 min on 16 vCPUs (AMD EPYC).", "r²SCAN+rVV10 relaxation in a fixed cell (108 atoms, 9 k-points, spin-polarised, cell with vacuum, 10 steps): 7.0 min on 32 vCPUs (AMD EPYC).", "r²SCAN+rVV10 single point, 3 runs (54 atoms, spin-polarised): from 1.8 min (40 k-points, cell with vacuum) to 5.4 min (240 k-points) on 16 vCPUs (AMD EPYC), summing to 12 min.", "r²SCAN+rVV10 single point (108 atoms, 25 k-points, spin-polarised, cell with vacuum): 10 min on 32 vCPUs (Intel Xeon).", "Together these used 19 vCPU-hours.", "These runs were for 2 cuts of its faces together."]}}